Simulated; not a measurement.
{"formula": "Ba2LuReO6", "space_group": "Fm-3m", "property": "optical response and colour of a metal", "method": {"name": "r²SCAN", "program": "dft", "known_error": "In our tests on 21 metals, its reflectance near 633 nm missed the measured one by 4 percentage points in the median, but by 19 to 28 in copper, TiN and AuAl₂, and in an earlier test by 38 in VN."}, "notes": ["The spectrum is that of independent particles, without local fields or spin–orbit coupling. The free electrons' damping isn't calculated, but taken as 0.1 eV. The transitions between bands are smeared by 0.1 eV, and their lifetimes, which would smooth peaks and dips, are left out.", "A reflectance is a flat surface's at normal incidence, and the colour is that of its mirror reflection in daylight. They and ε are means over polarisations. The film is free-standing and has that mean ε, and the sunlight is AM1.5G. The sphere is far smaller than the wavelength, and a value for a range is a mean over photon energy. The dip is the lowest clear local minimum from 390 to 750 nm, and its place is only rough.", "These are the figures of the magnetic order that is given, and can change much with that order. The plasma energy and colour can be far off if the moments are false. Its magnetic order, with its orbitals, has less symmetry than the structure, and so adds to any difference between polarisations. Domains, or warmth, would average that part out.", "The lowest plasmon is taken as the first energy at which ε₁ rises through zero with an ε₂ under 2, or under 5 if that zero is sharp. The strongest peak of energy loss can lie far higher.", "The remaining notes are on the crystal's structure and ground state.", "Without a U, r²SCAN can turn an insulating oxide or halide with moments into a metal.", "The magnetic orders were compared without spin–orbit coupling, which is strong on Re, and can change which is lowest.", "r²SCAN can give a metal moments that are too large, or that the real one lacks, and can choose the wrong order."], "caution": "Some of these results are doubtful; see the notes after them.", "values": {"unscreened_plasma_energy_of_free_electrons_eV": 1.71, "polarisation_of_plasmon_and_onset": "in the direction in which the crystal conducts best", "lowest_plasmon_eV": 0.92, "interband_onset_eV": null, "width_of_clear_window_above_plasmon_eV": 0.32, "reflectance_percent": {"450 nm": 15, "550 nm": 11, "633 nm": 7, "650 nm": 6}, "permittivity_at_633_nm": {"ε1": 2.9, "ε2": 0.06}, "dip_in_reflectance": {"wavelength_nm": 690, "reflectance_percent": 3}, "interband_ε2": {"0.5 eV": 0.48, "0.75 eV": 0.03, "1 eV": 0.04, "1.25 eV": 2.5, "1.5 eV": 7.5, "2 eV": 0.02, "3 eV": 0.29, "5 eV": 4.2}, "colour_CIELAB": {"L*": 39, "a*": -4, "b*": -11, "C*": 12}, "sunlight_absorbed_by_an_opaque_piece_percent": 78, "daylight_through_a_10_nm_film_percent": 97, "width_of_hyperbolic_range_eV": null, "absorption_of_a_small_sphere_in_water_um2_per_um3": {"400 to 700 nm": 0.37, "700 to 1350 nm": 8.9}, "mean_interband_ε2_from_800_to_2500_nm": 2.4}, "structure": {"cell": {"a": 8.308}, "sites": [["Ba", "8c", 0.25, 0.25, 0.25], ["Lu", "4a", 0, 0, 0], ["Re", "4b", 0.5, 0.5, 0.5], ["O", "24e", 0.2632, 0, 0]], "relaxed_in": "r²SCAN", "starting_structure": "a calculated one from the Materials Project"}, "ground_state": {"method": "r²SCAN", "program": "dft", "energy_above_hull_meV_per_atom": 0, "magnetic_order": "antiferromagnetic"}, "notes_on_the_results": {"notes": ["The free electrons' plasma energy is 1.71 eV (2.1 at 35° from a, 2.1 at 45° from c and 0.5 at 55° from a). The plasmon is given for light polarised in the direction in which the crystal conducts best. With the transitions between bands, the lowest plasmon lies at 0.92 eV, where that polarisation's ε₁ rises through zero and ε₂, with the free electrons' part, is 0.54.", "Up to 8 eV, the mean ε₂ of the transitions between bands has local peaks of 11 at 1.4 eV, 3.5 at 3.6 eV, 4.5 at 4.6 eV and 8.3 at 7.6 eV. For light polarised in the direction in which the crystal conducts best, the ε₂ of the transitions between bands is already over 1 at 0.3 eV, the lowest energy that is looked at, so no onset is given. But it falls under 1 higher up. Counting only energies below 5 eV, it stays there longest from 1.62 eV, and that stretch ends at 3.32 eV. It stays under 1 from the plasmon up to 1.24 eV, which is a clear window of 0.32 eV.", "At 633 nm, depending on the polarisation, the reflectance runs from 5 to 8%, a contrast of 2 points by the unrounded values.", "Between 0.5 and 5 eV, a small sphere of it in water absorbs with its most prominent peak at 0.75 eV, where its cross-section for each volume is 51 μm² per μm³ and ε is −3.4 + 1.0i for the polarisation that absorbs most. The sphere's plasmon needs ε₁ near −3.5 and a small ε₂.", "From 0.3 eV, the lowest energy that is looked at, to 0.88 eV the crystal is hyperbolic: ε₁ is negative for one polarisation and positive for another, and in both larger in size than ε₂. The loss matters least at 0.60 eV, where ε is −8.7 + 2.2i at 35° from a and 7.3 + 0.14i at 55° from a. Its upper end is set by the negative ε₁, and just beyond it ε is −0.50 + 0.60i at 35° from a.", "Along the direction that has next to no free electrons, ε₁ is negative near 1.6 eV, just above a strong transition between bands. Local fields would move that resonance up, and its lifetime, which the smearing here gives no far tail, would weaken it. So a contrast, a colour or a hyperbolic range that rests on it is unreliable.", "The order of its spins splits polarisations that the structure makes alike, so its contrast between polarisations and any hyperbolic range may owe something to that order, and aren't given as values.", "The remaining notes are on the crystal's structure and ground state.", "The crystal's relaxation began in space group C2/m with 10 atoms in the primitive cell, and ended within 0.03 Å of the higher symmetry of space group Fm-3m."]}, "run_times": {"this_property": ["r²SCAN single point with independent-particle optics (20 atoms, 288 k-points, 144-point k-mesh for the optics, 225 bands, k·p interpolation between the k-points, spin-polarised): 4.4 min on 16 vCPUs (Intel Xeon)."]}}